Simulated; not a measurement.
{"formula": "Na2UO2Cl4", "space_group": "C2/m", "property": "spin–orbit splittings at the band edges", "method": {"name": "r²SCAN with spin–orbit coupling", "program": "dft", "known_error": "In our tests on 11 semiconductors with no atom heavier than tellurium, r²SCAN's split-off energies were typically 5% under the measured ones (in Carrier and Wei, arXiv:cond-mat/0403409), while its gaps are usually too narrow, and its spin splittings have had only one test against measurement (Sakano et al., arXiv:1205.3005)."}, "notes": ["The bands, and so the gap, were made self-consistent with spin–orbit coupling, with no atom moved.", "The crystal has an inversion, which with time reversal keeps every level twofold, so no band's spins are split.", "Coordinates of k are in the reciprocal axes of the conventional cell.", "The remaining notes are on the crystal's structure and ground state.", "Where empty 5f levels set the gap, that in r²SCAN+rVV10 can be far narrower than a hybrid functional's, and we haven't tested it against measurement.", "With spin–orbit coupling a gap in r²SCAN+rVV10 is usually too narrow, so it needn't be nearer the real one than the gap without."], "structure": {"cell": {"a": 11.469, "b": 7.446, "c": 6.308, "beta": 106.11}, "sites": [["Na", "4i", 0.2249, 0, 0.6258], ["U", "2a", 0, 0, 0], ["O", "4i", 0.1324, 0, 0.904], ["Cl", "8j", 0.098, 0.244, 0.3062]], "relaxed_in": "r²SCAN+rVV10", "starting_structure": "a calculated one from the Alexandria database"}, "values": {"r²SCAN_gap_without_the_coupling_eV": 2.56, "r²SCAN_gap_with_the_coupling_eV": 2.31, "valence_top_at": "near k = (0, 0.67, 0)", "conduction_bottom_at": "zone-boundary point k = (0.5, 0.5, 0)", "valence_spin_splitting_meV": 0, "valence_spin_splitting_coefficient_α_eV_Å": 0, "conduction_spin_splitting_meV": 0, "conduction_spin_splitting_coefficient_α_eV_Å": 0}, "ground_state": {"method": "r²SCAN+rVV10", "program": "dft", "energy_above_hull_meV_per_atom": 57, "magnetic_order": "none"}, "notes_on_the_results": {"notes": ["Without the coupling, neither edge is a threefold level that lies clear of the other bands, so no split-off energy is given."]}, "run_times": {"this_property": ["r²SCAN single point, 2 runs (9 atoms): 14 s (36 k-points) and 35 s (150 k-points) on 4 vCPUs (Intel Xeon).", "r²SCAN single point with band energies, 2 runs (9 atoms, 36 k-points): 17 s (bands at 31 k-points) and 21 s (bands at 90 k-points) on 4 vCPUs (Intel Xeon).", "r²SCAN+SOC single point with band energies (9 atoms, 36 k-points, with a search for the band edges over many further k-points): 6 s on 16 vCPUs (AMD EPYC).", "Together these used 7.4 vCPU-minutes."]}}